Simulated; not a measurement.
{"formula": "La6Mg22Al", "space_group": "Fm-3m", "property": "relaxed structure and formation energy", "method": {"name": "r²SCAN", "program": "dft", "known_error": "On alloys and other crystals with few anions or none in our tests, it missed measured formation enthalpies by 0.05 eV per atom and volumes by 1.5% on average. Its competing phases and elements may have used one too. Put on one zero, their energies agreed within 0.13 meV per atom in nine of ten, but about one magnetic run in fifty ended in another state."}, "notes": ["The hull is built from a list of measured and predicted phases of these elements, in the same method. Most of those were relaxed by a learned potential and then loosely by DFT, which in a few left the potential's cell as it was.", "The states at the Fermi level are averaged over about 0.1 eV.", "A label such as Mg1 counts that element's sites, in the structure's order.", "The formation energy is relative to double hcp La, hcp Mg and fcc Al.", "Our list of phases has no other structure of this formula, so none was compared."], "structure": {"cell": {"a": 14.513}, "sites": [["La", "24e", 0.3001, 0, 0], ["Mg", "24d", 0, 0.25, 0.25], ["Mg", "32f", 0.1193, 0.1193, 0.1193], ["Mg", "32f", 0.3275, 0.3275, 0.3275], ["Al", "4a", 0, 0, 0]], "relaxed_in": "r²SCAN", "before_relaxation": {"source": "a calculated one from the Materials Project", "space_group": "Fm-3m", "cell": {"a": 14.57}, "sites": [["La", "24e", 0.288, 0, 0], ["Mg", "24d", 0, 0.25, 0.25], ["Mg", "32f", 0.1212, 0.1212, 0.1212], ["Mg", "32f", 0.3288, 0.3288, 0.3288], ["Al", "4a", 0, 0, 0]]}}, "values": {"formation_energy_eV_per_atom": -0.104, "energy_above_hull_meV_per_atom": 49, "cohesive_energy_eV_per_atom": 2.34, "band_gap_eV": 0.0, "states_at_fermi_level_per_eV_per_atom": 0.84, "unenhanced_sommerfeld_coefficient_mJ_per_K2_per_mol_of_atoms": 1.99, "density_g_per_cm3": 3.03, "volume_Å3_per_atom": 26.35, "magnetic_order": "none", "dimensions_of_bonding": 3, "is_polar": false, "nearest_neighbours_Å": {"Mg–Mg": 2.97, "Mg–Al": 3.0, "La–Mg": 3.56}, "neighbours": {"La": "12 Mg (4 at 3.56, 4 at 3.59 and 4 at 3.70 Å) and 4 La at 4.10 Å", "Mg1": "8 Mg (4 at 2.97 and 4 at 3.19 Å) and 4 La at 3.70 Å [icosahedron]", "Mg2": "1 Al at 3.00 Å, 9 Mg (3 at 3.19, 3 at 3.21 and 3 at 3.46 Å) and 3 La at 3.59 Å", "Mg3": "9 Mg (3 at 2.97, 3 at 3.18 and 3 at 3.21 Å) and 3 La at 3.56 Å [icosahedron]", "Al": "8 Mg at 3.00 Å [cube]"}, "lowest_mixture_of_other_formulas": [{"formula": "LaMg3", "space_group": "Fm-3m", "share_of_atoms": 0.621, "formation_energy_eV_per_atom": -0.152, "structure_is_from": "the Materials Project"}, {"formula": "La2Mg17", "space_group": "P6_3/mmc", "share_of_atoms": 0.328, "formation_energy_eV_per_atom": -0.093, "structure_is_from": "the Materials Project"}, {"formula": "LaAl2", "space_group": "Fd-3m", "share_of_atoms": 0.052, "formation_energy_eV_per_atom": -0.541, "structure_is_from": "the Materials Project"}], "energy_above_that_mixture_meV_per_atom": 49}, "notes_on_the_results": {"notes": ["DFT reaches this structure both by itself and after a learned potential has taken the relaxation's first steps. No distortion of lower symmetry was looked for, except any that an order of spins or orbitals brings, so the crystal may be unstable against one.", "The relaxed crystal is itself among the listed phases, one from the Materials Project, and the Materials Project or the COD lists a sample in its space group.", "No lower state came from starting with parallel or opposed spins."]}, "run_times": {"relaxation_and_ground_state": ["r²SCAN single point, 3 runs (29 atoms): from 20 s (4×4×4 k-mesh, light settings) to 35 s (16 k-points, spin-polarised) on 4 vCPUs (AMD EPYC), summing to 88 s.", "r²SCAN single point, 8 runs: from 13 s (29 atoms, 5×5×5 k-mesh) to 1.9 min (58 atoms, 32 k-points, spin-polarised, light settings) on 16 vCPUs (AMD EPYC), summing to 5.9 min.", "r²SCAN relaxation, 2 runs (29 atoms): 13 s (3×3×3 k-mesh, 5 steps) and 14 s (4×4×4 k-mesh, 4 steps) on 16 vCPUs (AMD EPYC).", "r²SCAN single point with band energies (29 atoms, 4×4×4 k-mesh, bands at 32 k-points): 24 s on 16 vCPUs (AMD EPYC).", "Together these used 1.9 vCPU-hours."]}}